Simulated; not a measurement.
{"formula": "NaBiO2", "space_group": "C2/c", "property": "refractive index and optical absorption", "method": {"name": "r²SCAN by independent particles, moved to HSE06's gap, without excitons, local fields, phonons or spin–orbit coupling", "program": "dft", "known_error": "In our tests on 54 crystals with direct gaps over 1.2 eV, it missed the refractive index measured below the gap by 3% on average, while Abbe numbers were about a quarter too high, and absorption near the edge was often only half the measured."}, "notes": ["If p, d or f levels of Bi form a band edge, spin–orbit coupling mixes them, which can brighten a weak or forbidden transition, though not one that parity forbids, and can shrink the spread between polarisations.", "The onsets share the error of HSE06's gap. In our tests on 150 semiconductors to which it gave 1 to 4 eV, HSE06 missed the measured gap by 0.3 eV on average, and was up to about 1 eV too narrow in ionic ones.", "Coordinates of k are in the reciprocal axes of the conventional cell.", "The remaining notes are on the crystal's structure and ground state.", "The gap in r²SCAN is typically 20 to 30% too narrow, by our tests."], "caution": "Some of these results are doubtful; see the notes after them.", "values": {"refractive_index_at_long_wavelengths": 2.21, "electronic_permittivity": 4.87, "refractive_index_at_589_nm": 2.35, "refractive_index_at_589_nm_by_polarisation": {"along b": 2.26, "at 48° from c": 2.38, "at 10° from a": 2.4}, "birefringence_at_long_wavelengths": 0.124, "birefringence_at_589_nm": 0.145, "abbe_number": null, "onset_of_direct_absorption_at_1_per_μm_eV": 2.69, "onset_above_band_gap_eV": 0.7, "onset_of_direct_absorption_at_10_per_μm_eV": 3.62, "direct_absorption_at_589_nm_per_μm": 0.075, "efficiency_of_an_ideal_solar_cell_0.5_μm_thick_by_direct_absorption_percent": 9.6}, "structure": {"cell": {"a": 7.374, "b": 7.223, "c": 5.883, "beta": 127.64}, "sites": [["Na", "4e", 0, 0.1275, 0.25], ["Bi", "4e", 0, 0.6182, 0.25], ["O", "8f", 0.2114, 0.4237, 0.249]], "relaxed_in": "r²SCAN", "starting_structure": "a measured one from the Crystallography Open Database"}, "ground_state": {"method": "r²SCAN", "program": "dft", "energy_above_hull_meV_per_atom": 0, "magnetic_order": "none"}, "notes_on_the_results": {"notes": ["Every transition is moved up by 0.47 eV, which makes the least direct gap 2.00 eV, as in HSE06. That is also its band gap.", "The transition across r²SCAN's least direct gap, at the zone-boundary point k = (0, 1, 0), is forbidden or nearly so: its Kane energy 2|p|²/m is under 0.01 eV. The first transition at that point whose mean Kane energy is 1 eV or more lies 0.70 eV higher.", "Direct absorption that is under 1 per μm, but can still matter in a thick piece, begins at the least direct gap of 2.00 eV.", "Some polarisation reaches 1 per μm at 2.58 eV, and at 3.08 eV all of them do, a spread of 0.50 eV. The first polarisation lies nearly perpendicular to the bc plane and the last at 12° from c, 71° apart.", "Up to 9 eV, the mean ε₂, smoothed, has a peak of 6.4 at 5.7 eV.", "Light of 589 nm lies above the direct gap, so the index there is the real part of a complex one, which we haven't tested and which can change fast with the wavelength. The mean index rises by 0.1311 from 656 to 486 nm, for an Abbe number of 10.3, which doesn't count, since the crystal absorbs at or near those wavelengths.", "Sunlight (AM1.5G) offers 14.6 mA/cm² above the band gap of 2.00 eV, of which a film 500 nm thick on a mirror, with no reflection at its front, absorbs 6.2. With only the radiative loss of a perfect absorber with that gap, a film's efficiency would be 9.6%."]}, "run_times": {"this_property": ["HSE06 single point with band energies (8 atoms, 75 k-points, bands at 2 k-points): 13 s on 16 vCPUs (AMD EPYC).", "r²SCAN single point with independent-particle optics, 2 runs (8 atoms, 128 k-points): 7 s (1 k-point for the optics, 13 empty bands) and 4.2 min (27 empty bands) on 4 vCPUs (AMD EPYC).", "Together these used 21 vCPU-minutes."]}}